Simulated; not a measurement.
{"formula": "PdAlF6", "space_group": "P-1", "property": "Bader charges", "method": {"name": "r²SCAN, with Bader's analysis of the density", "program": "our DFT code", "known_error": "In our tests on over 100 crystals, our DFT code's and VASP's mean charges of an element differed by 0.01 e in the median, and by about 0.3 e at most, in perchlorates, where our DFT code's match a calculation with all the electrons."}, "notes": ["Sites are numbered by element in the order of the structure's list, and are given only where an element's atoms differ by 0.05 e or more.", "A Bader charge is not an oxidation state: in a salt it's usually smaller, and in an alloy it also counts how the atoms share the space.", "Our own script averages the atoms' charges, and gives any maximum of the density on a bond between two like atoms of a non-metal or metalloid to those atoms.", "The remaining notes are on the crystal's structure and ground state.", "r²SCAN can choose the wrong magnetic order, or give one to a crystal that really has none."], "caution": "The crystal's structure or ground state is in some doubt; see the notes after the results.", "structure": {"cell": {"a": 4.837, "b": 4.889, "c": 5.19, "alpha": 62.76, "beta": 89.71, "gamma": 61.13}, "sites": [["Pd", "1a", 0, 0, 0], ["Al", "1f", 0.5, 0, 0.5], ["F", "2i", 0.1251, 0.1398, 0.2571], ["F", "2i", 0.2571, 0.1453, 0.7368], ["F", "2i", 0.4195, 0.4438, 0.2759]], "relaxed_in": "r²SCAN", "starting_structure": "a calculated one from the Alexandria database"}, "values": {"mean_charges_e": {"Pd": 1.71, "Al": 2.64, "F": -0.73}, "charges_of_unlike_sites_e": {"F1": -0.7, "F2": -0.7, "F3": -0.78}, "mean_basin_volumes_Å3": {"Pd": 12.0, "Al": 3.0, "F": 12.8}}, "ground_state": {"method": "r²SCAN", "program": "our DFT code", "energy_above_hull_meV_per_atom": 74, "magnetic_order": "antiferromagnetic", "kind_of_order_is_decided_in_this_method": false}, "notes_on_the_results": {"notes": ["The remaining notes are on the crystal's structure and ground state.", "The magnetic order is undecided, since the lowest states are too close to rank with confidence.", "The gap depends on the order: in r²SCAN and on the same k-points, another state, with a net moment of 1.0 μB per formula unit, has a gap that is 0.14 eV narrower.", "Without a U, the gap in r²SCAN of a compound with moments on an open d shell can be several times too narrow."]}, "run_times": {"this_property": ["Our DFT code, r²SCAN single point with Bader charges (16 atoms, 224 k-points, spin-polarised): 20 s on 16 vCPUs (AMD EPYC)."]}}